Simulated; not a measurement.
{"formula": "Co3Ni2Ir2", "space_group": "C2/m", "property": "magnetic ground state among collinear orders", "method": {"name": "r²SCAN", "program": "dft", "known_error": "On metals of V to Ni other than oxides and halides in our tests, it told rightly whether a magnet has a net moment or is an antiferromagnet in 82 of 96, made strong magnets' net moments 14% too large on average, and gave moments to 13 of 22 that have no magnetic order. Its competing phases and elements may have used any of our builds. Put on one zero, their energies agreed within 0.13 meV per atom in nine of ten, but about one magnetic run in fifty ended in another state."}, "notes": ["The moments are spins alone, and a site's is that within a sphere whose radius is about 0.4 of its atom's shortest bond.", "A label such as Co1 counts that element's sites, in the structure's order.", "The values with spin–orbit coupling rest on a further run, with no atom moved and the spins started along c. All the others leave it out.", "Moments that are too large can reverse the polarisation's sign, as they do in iron.", "r²SCAN puts the magnetic metals Cr, Fe and Co too low in energy beside many of their compounds, so one that has been made can seem unstable, most of all where that element is among its competing phases.", "In our tests r²SCAN made most magnetic metals' net moments too large, a few by over half. A weak moment can be several times too large, and even a large one may not be real.", "The magnetic orders were compared without spin–orbit coupling, which is strong on Ir, and can change which is lowest."], "caution": "Some of these results are doubtful; see the notes after them.", "values": {"magnetic_order": "ferromagnetic", "kind_of_order_is_decided_in_this_method": true, "net_moment_μB_per_formula_unit": 9.23, "magnetisation_T": 1.28, "site_moments_μB": {"Co1": 2.09, "Co2": 2.09, "Ni": 0.83, "Ir": 0.87}, "spin_polarisation_at_fermi_level_percent": -60, "with_spin_orbit": {"sizes_of_spin_moments_μB": {"Co": 2.06, "Ni": 0.8, "Ir": 0.82}, "net_spin_moment_μB_per_formula_unit": 9.01}, "without_it_on_the_same_k_points": {"sizes_of_spin_moments_μB": {"Co": 2.08, "Ni": 0.83, "Ir": 0.86}, "net_spin_moment_μB_per_formula_unit": 9.18}, "list_of_orders": [{"order": "parallel spins", "energy_meV_per_magnetic_atom": 0}, {"order": "spins opposed in all of the Co2–Ni pairs at 2.52 Å, none of the Co2–Ir pairs at 2.52 Å, all of the Ni–Ni pairs at 2.52 Å and none of the Co1–Co2 pairs at 2.54 Å (0.3 μB on Ni and 0.7 μB on Ir)", "energy_meV_per_magnetic_atom": 56}, {"order": "spins opposed in all of the Co2–Ni pairs at 2.52 Å, none of the Co2–Ir pairs at 2.52 Å, all of the Ni–Ni pairs at 2.52 Å and none of the Co1–Co2 pairs at 2.54 Å (0.2 μB on Ni and 0.7 μB on Ir)", "energy_meV_per_magnetic_atom": 56}]}, "structure": {"cell": {"a": 8.008, "b": 3.645, "c": 5.83, "beta": 99.75}, "sites": [["Co", "2a", 0, 0, 0], ["Co", "4i", 0.2896, 0, 0.85], ["Ni", "4i", 0.1443, 0, 0.4322], ["Ir", "4i", 0.4231, 0, 0.278]], "relaxed_in": "r²SCAN", "starting_structure": "a calculated one from the Alexandria database"}, "ground_state": {"method": "r²SCAN", "program": "dft", "energy_above_hull_meV_per_atom": 37}, "notes_on_the_results": {"notes": ["By their coarse meshes of k-points, the list's energies can be several meV off.", "The polarisation is averaged over about 0.1 eV, and is negative since it favours the minority spin.", "This is the lowest state found from 37 collinear starts. The list's distances and energies, per Co or Ni atom, are from rougher runs with fewer k-points, on the structure relaxed from parallel spins. With the two compared states relaxed and with the full k-points, the best other state lies 45 meV per Co or Ni atom higher. The list leaves out further states, from +96 up."]}}